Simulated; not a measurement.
{"formula": "Sr3EuHf4O12", "space_group": "Pm", "property": "relaxed structure and formation energy", "method": {"name": "r²SCAN", "program": "dft", "known_error": "On oxides and halides in our tests, it missed measured formation enthalpies by 0.07 eV per atom and volumes by 1% on average. Its competing phases and elements may have used any of our builds. Put on one zero, their energies agreed within 0.13 meV per atom in nine of ten, but about one magnetic run in fifty ended in another state."}, "notes": ["A learned potential took the relaxation's first steps, and DFT finished it. No distortion of lower symmetry was looked for, except any that an order of spins or orbitals brings, so the crystal may be unstable against one.", "The values with spin–orbit coupling rest on a further run, with no atom moved and the spins started along c. All the others leave it out.", "The hull is built from a list of measured and predicted phases of these elements, in the same method. Most of those were relaxed by a learned potential and then loosely by DFT, which in a few left the potential's cell as it was.", "In our tests the cohesive energies of 22 transition metals missed by 0.4 eV per atom on average, and a compound carries its elements' errors in proportion.", "A label such as Sr1 counts that element's sites, in the structure's order.", "Our list of phases has no other structure of this formula, so none was compared.", "r²SCAN can make the volume of a compound of divalent Eu 5% too small.", "With spin–orbit coupling a gap in r²SCAN is usually too narrow, so it needn't be nearer the real one than the gap without.", "r²SCAN can choose the wrong magnetic order, or give one to a crystal that really has none."], "caution": "Some of these results are doubtful; see the notes after them.", "values": {"formation_energy_eV_per_atom": -3.642, "energy_above_hull_meV_per_atom": 1, "cohesive_energy_eV_per_atom": 7.0, "band_gap_eV": 0.7, "density_g_per_cm3": 8.05, "volume_Å3_per_atom": 13.62, "magnetic_order": "ferromagnetic", "kind_of_order_is_decided_in_this_method": false, "net_moment_μB_per_formula_unit": 7.0, "formation_energy_with_spin_orbit_eV_per_atom": -3.64, "band_gap_with_spin_orbit_eV": 0.38, "dimensions_of_bonding": 3, "is_polar": true, "nearest_neighbours_Å": {"Hf–O": 2.08, "Eu–O": 2.51, "Sr–O": 2.52}, "neighbours": {"Sr1, Sr2 and Sr3": "10 O at 2.52 to 3.27 Å [2 more O at 3.38 to 3.41 Å]", "Eu": "10 O (8 at 2.51 to 2.89 and 2 at 3.24 to 3.28 Å) [2 more O at 3.42 Å]", "Hf1 and Hf2": "6 O at 2.08 to 2.09 Å [HfO₆ octahedron]", "O1 and O2": "2 Hf at 2.08 Å (157° apart) and 4 Sr (2 at 2.52 to 2.69 and 2 at 3.18 to 3.26 Å)", "O3": "2 Hf at 2.08 Å (156° apart), 1 Sr at 2.52 Å and 2 Eu at 2.63 and 3.24 Å", "O4 and O7": "2 Hf at 2.08 to 2.09 Å (155 to 158° apart), 1 Eu at 2.51 to 2.74 Å and 2 Sr (1 at 2.55 to 2.69 and 1 at 2.90 to 3.19 Å)", "O5": "2 Hf at 2.08 and 2.09 Å (157° apart), 2 Sr at 2.55 and 2.77 Å and 1 Eu at 2.89 Å", "O6": "2 Hf at 2.08 Å (157° apart) and 3 Sr (1 at 2.54, 1 at 2.79 and 1 at 2.88 Å)", "O8": "2 Hf at 2.09 Å (157° apart), 1 Eu at 2.54 Å and 2 Sr at 2.77 and 2.90 Å"}, "shortest_distances_of_other_pairs_Å": {"Eu–Hf": 3.39, "Sr–Hf": 3.41}, "lowest_mixture_of_other_formulas": [{"formula": "SrHfO3", "space_group": "Pnma", "share_of_atoms": 0.75, "formation_energy_eV_per_atom": -3.652, "structure_is_from": "the Materials Project"}, {"formula": "EuHfO3", "space_group": "Pnma", "share_of_atoms": 0.25, "formation_energy_eV_per_atom": -3.617, "structure_is_by_analogy": true}], "energy_above_that_mixture_meV_per_atom": 1}, "structure": {"cell": {"a": 5.76, "b": 8.155, "c": 5.798, "beta": 90}, "sites": [["Sr", "1a", 0, 0, 0], ["Sr", "1a", 0.4879, 0, 0.5013], ["Sr", "1b", 0.5003, 0.5, 0.4451], ["Eu", "1b", 0.9853, 0.5, 0.9393], ["Hf", "2c", 0.4933, 0.2504, 0.9733], ["Hf", "2c", 0.9947, 0.2503, 0.4725], ["O", "1a", 0.5649, 0, 0.9591], ["O", "1a", 0.9232, 0, 0.4562], ["O", "1b", 0.0658, 0.5, 0.4925], ["O", "1b", 0.4181, 0.5, 0.9883], ["O", "2c", 0.212, 0.2118, 0.7555], ["O", "2c", 0.2784, 0.2129, 0.2571], ["O", "2c", 0.7125, 0.288, 0.6917], ["O", "2c", 0.778, 0.2897, 0.1898]], "relaxed_in": "r²SCAN", "before_relaxation": {"source": "a guess, made by putting other elements into another crystal's structure, and relaxing or resizing it with learned potentials", "space_group": "Pm", "cell": {"a": 5.737, "b": 8.143, "c": 5.786, "beta": 90.12}, "sites": [["Sr", "1a", 0, 0, 0], ["Sr", "1a", 0.4882, 0, 0.501], ["Sr", "1b", 0.4996, 0.5, 0.4537], ["Eu", "1b", 0.9868, 0.5, 0.9474], ["Hf", "2c", 0.4934, 0.2503, 0.977], ["Hf", "2c", 0.9949, 0.2503, 0.4764], ["O", "1a", 0.5614, 0, 0.9693], ["O", "1a", 0.9267, 0, 0.4595], ["O", "1b", 0.0629, 0.5, 0.4978], ["O", "1b", 0.4205, 0.5, 0.9855], ["O", "2c", 0.2161, 0.2113, 0.7549], ["O", "2c", 0.2756, 0.2168, 0.2577], ["O", "2c", 0.7147, 0.2845, 0.6974], ["O", "2c", 0.7749, 0.2901, 0.1964]]}}, "notes_on_the_results": {"notes": ["Through its 10 O, Sr1 shares faces with 2 Sr and 4 Hf, edges with 2 Sr, 2 Eu and 4 Hf, and corners with 8 Sr. Through its 10 O, Sr2 shares faces with 2 Sr and 4 Hf, edges with 4 Sr and 4 Hf, and corners with 4 Sr and 4 Eu. Through its 10 O, Sr3 shares faces with 2 Eu and 4 Hf, edges with 2 Sr, 2 Eu and 4 Hf, and corners with 8 Sr. Through its 10 O, Eu shares faces with 2 Sr and 4 Hf, edges with 4 Sr and 4 Hf, and corners with 4 Sr and 4 Eu. Through its 6 O, each Hf shares faces with 3 Sr and 1 Eu, edges with 3 Sr and 1 Eu, and corners with 6 Hf (Hf–O–Hf 155 to 158°).", "The formation energy is relative to fcc Sr (ferromagnetic in r²SCAN, unlike the real metal; the moments lower that metal by about 8 meV per Sr atom), distorted bcc Eu (antiferromagnetic in r²SCAN), hcp Hf and O₂ molecules.", "The relaxed crystal is itself among the listed phases, one built by analogy with a form of Sr₃CaHf₄O₁₂.", "The magnetic order is undecided, since the lowest states are too close to rank with confidence.", "Whether the band gap is direct is left open, since the calculated cell is nearly 2 copies of a smaller one, whose bands it folds together. r²SCAN puts europium's filled 4f states too high, so the real gap may be much wider than r²SCAN's."]}, "run_times": {"relaxation_and_ground_state": ["The learned potential PET-OMat, first guess at the structure, which DFT may not use (20 atoms): 13 s on 4 vCPUs (AMD EPYC).", "r²SCAN single point (20 atoms, 36 k-points, spin-polarised): 38 s on 4 vCPUs (Intel Xeon).", "r²SCAN single point, 15 runs (spin-polarised): from 15 s (20 atoms, 64 k-points, light settings) to 1.9 min (40 atoms, 80 k-points) on 16 vCPUs (Intel Xeon), summing to 12 min.", "r²SCAN relaxation (20 atoms, 72 k-points, spin-polarised, 5 steps): 55 s on 16 vCPUs (Intel Xeon).", "r²SCAN single point with band energies, 3 runs (20 atoms, spin-polarised): from 25 s (54 k-points, bands at 17 k-points) to 2.4 min (160 k-points, bands at 166 k-points) on 16 vCPUs (Intel Xeon), summing to 4.2 min.", "r²SCAN+SOC single point with band energies, 2 runs (20 atoms, 54 k-points): 85 s (bands at 17 k-points) and 91 s (with a search for the band edges over many further k-points) on 16 vCPUs (Intel Xeon).", "Together these used 5.4 vCPU-hours."]}}